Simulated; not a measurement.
{"formula": "Sc2PtCuGa4", "space_group": "Amm2", "property": "plasma frequency and Fermi velocity", "method": {"name": "r²SCAN", "program": "The DFT code and BoltzTraP2 26.3.1", "known_error": "In our tests on 28 metals, its plasma frequencies missed the measured ones by 13% in the median and were mostly too high, most of all in the magnets Fe and FeSn, at 1.7 and 2.6 times the measured."}, "notes": ["BoltzTraP2 interpolated the bands from 684 irreducible k-points. The sums over the Fermi surface are at 300 K, without spin–orbit coupling. The plasma frequency is Drude's, unscreened. All electrons are taken to have one mean free path λ, which isn't calculated. Correlations that make electrons heavier are left out."], "structure": {"cell": {"a": 6.433, "b": 4.174, "c": 9.735}, "sites": [["Sc", "2a", 0, 0, 0], ["Sc", "2b", 0.5, 0, 0.1639], ["Pt", "2a", 0, 0, 0.2863], ["Cu", "2b", 0.5, 0, 0.8799], ["Ga", "4c", 0.2068, 0, 0.712], ["Ga", "4c", 0.3045, 0, 0.4547]], "relaxed_in": "r²SCAN", "starting_structure": "a calculated one from the Open Quantum Materials Database"}, "values": {"plasma_frequency_eV": 3.37, "rms_fermi_velocity_1e5_m_per_s": 4.82, "resistivity_times_mean_free_path_1e-16_ohm_m2": 23.8, "lowest_plasma_frequency_eV": 2.35, "highest_plasma_frequency_eV": 3.94, "resistivity_times_mean_free_path_along_best_axis_1e-16_ohm_m2": 17.7, "resistivity_times_mean_free_path_along_worst_axis_1e-16_ohm_m2": 39.3}, "ground_state": {"method": "r²SCAN", "program": "dft", "energy_above_hull_meV_per_atom": 10, "magnetic_order": "none"}, "notes_on_the_results": {"notes": ["The plasma frequency is 3.94 eV along b, 3.60 along c and 2.35 along a, with a root mean square of 3.37. On their own k-mesh, these sums have 0.30 states per eV and atom at the Fermi level.", "The resistivity times λ is 17.7 × 10⁻¹⁶ Ω m² along b, 22.6 along c and 39.3 along a, with a harmonic mean of 23.8."]}, "run_times": {"this_property": ["r²SCAN single point with band energies (8 atoms, 320 k-points, bands at 108 k-points): 27 s on 4 vCPUs (AMD EPYC).", "r²SCAN single point with band energies, 4 runs (8 atoms, 320 k-points): from 13 s (bands at 264 k-points) to 21 s (bands at 684 k-points) on 16 vCPUs (AMD EPYC), summing to 66 s.", "BoltzTraP2, band interpolation and Boltzmann transport, 3 runs (8 atoms, 5 bands): from 5 s (108 irreducible k-points) to 7 s (684 irreducible k-points) on 4 vCPUs (AMD EPYC), summing to 17 s.", "Together these used 21 vCPU-minutes."]}}